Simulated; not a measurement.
{"series": "Core levels of the products of the adsorption of Zr(NMe2)4 on Si(100)", "what_changes": "how the surface is ended", "about": "These values are gathered from the members' own records, and the series may have further members that aren't given here. A pair of members is compared in the methods that have both. The methods disagree on it if two put it in opposite orders, each by more than any stated margin, and it's otherwise too close to tell if one is within that margin. Signs are counted likewise. A percentage is null where the mean size is within the margin. Agreement between methods doesn't show that they're right.", "quantities": [{"quantity": "Zr 3d5/2 binding energy from the clean face's vacuum level, in eV", "methods_and_checks": ["Plane-wave PAW DFT in VASP 6.6.1, as the difference of total energies with and without a core hole, corrected on a surface for the hole's periodic images. Each functional takes the same structure, which r²SCAN+rVV10 in our DFT code relaxed, mostly from a learned potential's proposal. Each element's binding energies are tied to one measured line, so the functionals' agreement on their size shows little, and it's their changes between members that test them. The runs have a frozen core, and on our test molecules r²SCAN's 2p shifts of Al, Si, P and S were on average 6 to 7% larger than all-electron PySCF's, by up to 0.6 eV, and some metals' were off by as large a share or more. A small shift whose initial- and final-state parts nearly cancel can be off by a larger one. A member with unlike atoms of an element gives the sort that its note names. Unless the quantity names an element, that atom can be of another element from one member to the next, as the one that binds comes first. Outside metals each face has its own zero, its vacuum level, so a change of binding energy between faces includes that of their potentials, and spectra wouldn't show it as it stands. Members can differ in their site and coverage, and their own records have the known errors."], "members": [{"member": "Si(100)-(2×1), with one Cl on each dimer atom", "note": "3d5/2 of Zr in C8H24N4Zr, bonded to 4 N, and to Cl of the surface; its sort is unchecked against measurements", "r²SCAN": 185.76, "HSE06": 185.74, "PBEsol": 185.42}, {"member": "Si(100)-(2×1), with one F on each dimer atom", "note": "3d5/2 of Zr in C8H24N4Zr, bonded to 4 N, and to 2 F of the surface; its sort is unchecked against measurements", "r²SCAN": 186.72, "HSE06": 186.75, "PBEsol": 186.37}, {"member": "Si(100)-(2×1), with one OH and one H on each dimer, and every OH on the same side of the row", "note": "3d5/2 of Zr in C8H25N4Zr, bonded to 4 N, and to O of the surface; its own record has a doubt; its sort is unchecked against measurements. Its energy was slow to settle, probably as electrons drifted into a level that the hole pulls down, so every functional's value may include some or all of that transfer.", "r²SCAN": 185.1, "HSE06": 185.12, "PBEsol": 184.76}], "agreement": {"margin": 0.1, "all methods": {"on_each_member's_sign": {"agree": 3, "disagree": 0}, "on_each_pair's_order": {"agree": 3, "disagree": 0}}, "HSE06 against r²SCAN": {"on_each_member's_sign": {"agree": 3, "disagree": 0}, "on_each_pair's_order": {"agree": 3, "disagree": 0}, "mean_difference": 0.01, "mean_absolute_difference_as_percent_of_the_mean_size": 0.0, "mean_absolute_difference_in_changes_between_members_as_percent_of_their_mean_size": 3.1}, "PBEsol against r²SCAN": {"on_each_member's_sign": {"agree": 3, "disagree": 0}, "on_each_pair's_order": {"agree": 3, "disagree": 0}, "mean_difference": -0.343, "mean_absolute_difference_as_percent_of_the_mean_size": 0.2, "mean_absolute_difference_in_changes_between_members_as_percent_of_their_mean_size": 0.6}}}, {"quantity": "shift from free Zr(NMe2)4's Zr bonded to 4 N, in eV", "methods_and_checks": ["Plane-wave PAW DFT in VASP 6.6.1, as the difference of total energies with and without a core hole, corrected on a surface for the hole's periodic images. Each functional takes the same structure, which r²SCAN+rVV10 in our DFT code relaxed, mostly from a learned potential's proposal. Each element's binding energies are tied to one measured line, so the functionals' agreement on their size shows little, and it's their changes between members that test them. The runs have a frozen core, and on our test molecules r²SCAN's 2p shifts of Al, Si, P and S were on average 6 to 7% larger than all-electron PySCF's, by up to 0.6 eV, and some metals' were off by as large a share or more. A small shift whose initial- and final-state parts nearly cancel can be off by a larger one. A member with unlike atoms of an element gives the sort that its note names. Unless the quantity names an element, that atom can be of another element from one member to the next, as the one that binds comes first. Outside metals each face has its own zero, its vacuum level, so a change of binding energy between faces includes that of their potentials, and spectra wouldn't show it as it stands. Members can differ in their site and coverage, and their own records have the known errors."], "members": [{"member": "Si(100)-(2×1), with one Cl on each dimer atom", "note": "3d5/2 of Zr in C8H24N4Zr, bonded to 4 N, and to Cl of the surface; counted from free Zr(NMe2)4's Zr bonded to 4 N; its sort is unchecked against measurements", "r²SCAN": 0.54, "HSE06": 0.52, "PBEsol": 0.49}, {"member": "Si(100)-(2×1), with one F on each dimer atom", "note": "3d5/2 of Zr in C8H24N4Zr, bonded to 4 N, and to 2 F of the surface; counted from free Zr(NMe2)4's Zr bonded to 4 N; its sort is unchecked against measurements", "r²SCAN": 1.5, "HSE06": 1.53, "PBEsol": 1.44}, {"member": "Si(100)-(2×1), with one OH and one H on each dimer, and every OH on the same side of the row", "note": "3d5/2 of Zr in C8H25N4Zr, bonded to 4 N, and to O of the surface; counted from free Zr(NMe2)4's Zr bonded to 4 N; its own record has a doubt; its sort is unchecked against measurements. Its energy was slow to settle, probably as electrons drifted into a level that the hole pulls down, so every functional's value may include some or all of that transfer.", "r²SCAN": -0.12, "HSE06": -0.1, "PBEsol": -0.17}], "agreement": {"margin": 0.1, "all methods": {"on_each_member's_sign": {"agree": 2, "disagree": 0, "too_close_to_tell": 1}, "on_each_pair's_order": {"agree": 3, "disagree": 0}}, "HSE06 against r²SCAN": {"on_each_member's_sign": {"agree": 2, "disagree": 0, "too_close_to_tell": 1}, "on_each_pair's_order": {"agree": 3, "disagree": 0}, "mean_difference": 0.01, "mean_absolute_difference_as_percent_of_the_mean_size": 3.2, "mean_absolute_difference_in_changes_between_members_as_percent_of_their_mean_size": 3.1}, "PBEsol against r²SCAN": {"on_each_member's_sign": {"agree": 3, "disagree": 0}, "on_each_pair's_order": {"agree": 3, "disagree": 0}, "mean_difference": -0.0533, "mean_absolute_difference_as_percent_of_the_mean_size": 7.4, "mean_absolute_difference_in_changes_between_members_as_percent_of_their_mean_size": 0.6}}}, {"quantity": "N 1s binding energy from the clean face's vacuum level, in eV", "methods_and_checks": ["Plane-wave PAW DFT in VASP 6.6.1, as the difference of total energies with and without a core hole, corrected on a surface for the hole's periodic images. Each functional takes the same structure, which r²SCAN+rVV10 in our DFT code relaxed, mostly from a learned potential's proposal. Each element's binding energies are tied to one measured line, so the functionals' agreement on their size shows little, and it's their changes between members that test them. The runs have a frozen core, and on our test molecules r²SCAN's 2p shifts of Al, Si, P and S were on average 6 to 7% larger than all-electron PySCF's, by up to 0.6 eV, and some metals' were off by as large a share or more. A small shift whose initial- and final-state parts nearly cancel can be off by a larger one. A member with unlike atoms of an element gives the sort that its note names. Unless the quantity names an element, that atom can be of another element from one member to the next, as the one that binds comes first. Outside metals each face has its own zero, its vacuum level, so a change of binding energy between faces includes that of their potentials, and spectra wouldn't show it as it stands. Members can differ in their site and coverage, and their own records have the known errors."], "members": [{"member": "Si(100)-(2×1), with one Cl on each dimer atom", "note": "1s of N in C8H24N4Zr, bonded to 2 C and Zr, and to Si of the surface; its sort is unchecked against measurements", "r²SCAN": 404.02, "HSE06": 404.12, "PBEsol": 404.07}, {"member": "Si(100)-(2×1), with one F on each dimer atom", "note": "1s of N in C8H24N4Zr, bonded to 2 C and Zr, and to Si of the surface; its sort is unchecked against measurements", "r²SCAN": 404.45, "HSE06": 404.54, "PBEsol": 404.53}, {"member": "Si(100)-(2×1), with one OH and one H on each dimer, and every OH on the same side of the row", "note": "1s of N in C8H25N4Zr, bonded to H, 2 C and Zr; its own record has a doubt; its sort is unchecked against measurements", "r²SCAN": 404.29, "HSE06": 404.39, "PBEsol": 404.31}], "agreement": {"margin": 0.1, "all methods": {"on_each_member's_sign": {"agree": 3, "disagree": 0}, "on_each_pair's_order": {"agree": 3, "disagree": 0}}, "HSE06 against r²SCAN": {"on_each_member's_sign": {"agree": 3, "disagree": 0}, "on_each_pair's_order": {"agree": 3, "disagree": 0}, "mean_difference": 0.0967, "mean_absolute_difference_as_percent_of_the_mean_size": 0.0, "mean_absolute_difference_in_changes_between_members_as_percent_of_their_mean_size": 2.3}, "PBEsol against r²SCAN": {"on_each_member's_sign": {"agree": 3, "disagree": 0}, "on_each_pair's_order": {"agree": 3, "disagree": 0}, "mean_difference": 0.05, "mean_absolute_difference_as_percent_of_the_mean_size": 0.0, "mean_absolute_difference_in_changes_between_members_as_percent_of_their_mean_size": 14.0}}}, {"quantity": "shift from free Zr(NMe2)4's N bonded to 2 C and Zr, in eV", "methods_and_checks": ["Plane-wave PAW DFT in VASP 6.6.1, as the difference of total energies with and without a core hole, corrected on a surface for the hole's periodic images. Each functional takes the same structure, which r²SCAN+rVV10 in our DFT code relaxed, mostly from a learned potential's proposal. Each element's binding energies are tied to one measured line, so the functionals' agreement on their size shows little, and it's their changes between members that test them. The runs have a frozen core, and on our test molecules r²SCAN's 2p shifts of Al, Si, P and S were on average 6 to 7% larger than all-electron PySCF's, by up to 0.6 eV, and some metals' were off by as large a share or more. A small shift whose initial- and final-state parts nearly cancel can be off by a larger one. A member with unlike atoms of an element gives the sort that its note names. Unless the quantity names an element, that atom can be of another element from one member to the next, as the one that binds comes first. Outside metals each face has its own zero, its vacuum level, so a change of binding energy between faces includes that of their potentials, and spectra wouldn't show it as it stands. Members can differ in their site and coverage, and their own records have the known errors."], "members": [{"member": "Si(100)-(2×1), with one Cl on each dimer atom", "note": "1s of N in C8H24N4Zr, bonded to 2 C and Zr, and to Si of the surface; counted from free Zr(NMe2)4's N bonded to 2 C and Zr; its sort is unchecked against measurements", "r²SCAN": 1.18, "HSE06": 1.24, "PBEsol": 1.06}, {"member": "Si(100)-(2×1), with one F on each dimer atom", "note": "1s of N in C8H24N4Zr, bonded to 2 C and Zr, and to Si of the surface; counted from free Zr(NMe2)4's N bonded to 2 C and Zr; its sort is unchecked against measurements", "r²SCAN": 1.6, "HSE06": 1.66, "PBEsol": 1.51}, {"member": "Si(100)-(2×1), with one OH and one H on each dimer, and every OH on the same side of the row", "note": "1s of N in C8H25N4Zr, bonded to H, 2 C and Zr; counted from free Zr(NMe2)4's N bonded to 2 C and Zr; its own record has a doubt; its sort is unchecked against measurements", "r²SCAN": 1.45, "HSE06": 1.51, "PBEsol": 1.3}], "agreement": {"margin": 0.1, "all methods": {"on_each_member's_sign": {"agree": 3, "disagree": 0}, "on_each_pair's_order": {"agree": 3, "disagree": 0}}, "HSE06 against r²SCAN": {"on_each_member's_sign": {"agree": 3, "disagree": 0}, "on_each_pair's_order": {"agree": 3, "disagree": 0}, "mean_difference": 0.06, "mean_absolute_difference_as_percent_of_the_mean_size": 4.3, "mean_absolute_difference_in_changes_between_members_as_percent_of_their_mean_size": 0.0}, "PBEsol against r²SCAN": {"on_each_member's_sign": {"agree": 3, "disagree": 0}, "on_each_pair's_order": {"agree": 3, "disagree": 0}, "mean_difference": -0.12, "mean_absolute_difference_as_percent_of_the_mean_size": 8.5, "mean_absolute_difference_in_changes_between_members_as_percent_of_their_mean_size": 14.3}}}, {"quantity": "C 1s binding energy from the clean face's vacuum level, in eV", "methods_and_checks": ["Plane-wave PAW DFT in VASP 6.6.1, as the difference of total energies with and without a core hole, corrected on a surface for the hole's periodic images. Each functional takes the same structure, which r²SCAN+rVV10 in our DFT code relaxed, mostly from a learned potential's proposal. Each element's binding energies are tied to one measured line, so the functionals' agreement on their size shows little, and it's their changes between members that test them. The runs have a frozen core, and on our test molecules r²SCAN's 2p shifts of Al, Si, P and S were on average 6 to 7% larger than all-electron PySCF's, by up to 0.6 eV, and some metals' were off by as large a share or more. A small shift whose initial- and final-state parts nearly cancel can be off by a larger one. A member with unlike atoms of an element gives the sort that its note names. Unless the quantity names an element, that atom can be of another element from one member to the next, as the one that binds comes first. Outside metals each face has its own zero, its vacuum level, so a change of binding energy between faces includes that of their potentials, and spectra wouldn't show it as it stands. Members can differ in their site and coverage, and their own records have the known errors."], "members": [{"member": "Si(100)-(2×1), with one Cl on each dimer atom", "note": "1s of C in C8H24N4Zr, bonded to 3 H and N; its sort is unchecked against measurements", "r²SCAN": 291.01, "HSE06": 291.01, "PBEsol": 290.96}, {"member": "Si(100)-(2×1), with one F on each dimer atom", "note": "1s of C in C8H24N4Zr, bonded to 3 H and N; its sort is unchecked against measurements", "r²SCAN": 291.01, "HSE06": 291.03, "PBEsol": 290.94}, {"member": "Si(100)-(2×1), with one OH and one H on each dimer, and every OH on the same side of the row", "note": "1s of C in C8H25N4Zr, bonded to 3 H and N; its own record has a doubt; its sort is unchecked against measurements", "r²SCAN": 290.14, "HSE06": 290.17, "PBEsol": 290.08}], "agreement": {"margin": 0.1, "all methods": {"on_each_member's_sign": {"agree": 3, "disagree": 0}, "on_each_pair's_order": {"agree": 2, "disagree": 0, "too_close_to_tell": 1}}, "HSE06 against r²SCAN": {"on_each_member's_sign": {"agree": 3, "disagree": 0}, "on_each_pair's_order": {"agree": 2, "disagree": 0, "too_close_to_tell": 1}, "mean_difference": 0.0167, "mean_absolute_difference_as_percent_of_the_mean_size": 0.0, "mean_absolute_difference_in_changes_between_members_as_percent_of_their_mean_size": 3.4}, "PBEsol against r²SCAN": {"on_each_member's_sign": {"agree": 3, "disagree": 0}, "on_each_pair's_order": {"agree": 2, "disagree": 0, "too_close_to_tell": 1}, "mean_difference": -0.06, "mean_absolute_difference_as_percent_of_the_mean_size": 0.0, "mean_absolute_difference_in_changes_between_members_as_percent_of_their_mean_size": 2.3}}}, {"quantity": "shift from free Zr(NMe2)4's C bonded to 3 H and N, in eV", "methods_and_checks": ["Plane-wave PAW DFT in VASP 6.6.1, as the difference of total energies with and without a core hole, corrected on a surface for the hole's periodic images. Each functional takes the same structure, which r²SCAN+rVV10 in our DFT code relaxed, mostly from a learned potential's proposal. Each element's binding energies are tied to one measured line, so the functionals' agreement on their size shows little, and it's their changes between members that test them. The runs have a frozen core, and on our test molecules r²SCAN's 2p shifts of Al, Si, P and S were on average 6 to 7% larger than all-electron PySCF's, by up to 0.6 eV, and some metals' were off by as large a share or more. A small shift whose initial- and final-state parts nearly cancel can be off by a larger one. A member with unlike atoms of an element gives the sort that its note names. Unless the quantity names an element, that atom can be of another element from one member to the next, as the one that binds comes first. Outside metals each face has its own zero, its vacuum level, so a change of binding energy between faces includes that of their potentials, and spectra wouldn't show it as it stands. Members can differ in their site and coverage, and their own records have the known errors."], "members": [{"member": "Si(100)-(2×1), with one Cl on each dimer atom", "note": "1s of C in C8H24N4Zr, bonded to 3 H and N; counted from free Zr(NMe2)4's C bonded to 3 H and N (the mean of 8 such atoms, at 290.89 eV in r²SCAN, which lie from 290.81 to 290.98); its sort is unchecked against measurements", "r²SCAN": 0.12, "HSE06": 0.09, "PBEsol": 0.09}, {"member": "Si(100)-(2×1), with one F on each dimer atom", "note": "1s of C in C8H24N4Zr, bonded to 3 H and N; counted from free Zr(NMe2)4's C bonded to 3 H and N (the mean of 8 such atoms, at 290.89 eV in r²SCAN, which lie from 290.81 to 290.98); its sort is unchecked against measurements", "r²SCAN": 0.12, "HSE06": 0.11, "PBEsol": 0.08}, {"member": "Si(100)-(2×1), with one OH and one H on each dimer, and every OH on the same side of the row", "note": "1s of C in C8H25N4Zr, bonded to 3 H and N; counted from free Zr(NMe2)4's C bonded to 3 H and N (the mean of 8 such atoms, at 290.89 eV in r²SCAN, which lie from 290.81 to 290.98); its own record has a doubt; its sort is unchecked against measurements", "r²SCAN": -0.76, "HSE06": -0.75, "PBEsol": -0.79}], "agreement": {"margin": 0.1, "all methods": {"on_each_member's_sign": {"agree": 1, "disagree": 0, "too_close_to_tell": 2}, "on_each_pair's_order": {"agree": 2, "disagree": 0, "too_close_to_tell": 1}}, "HSE06 against r²SCAN": {"on_each_member's_sign": {"agree": 2, "disagree": 0, "too_close_to_tell": 1}, "on_each_pair's_order": {"agree": 2, "disagree": 0, "too_close_to_tell": 1}, "mean_difference": -0.01, "mean_absolute_difference_as_percent_of_the_mean_size": 5.0, "mean_absolute_difference_in_changes_between_members_as_percent_of_their_mean_size": 4.5}, "PBEsol against r²SCAN": {"on_each_member's_sign": {"agree": 1, "disagree": 0, "too_close_to_tell": 2}, "on_each_pair's_order": {"agree": 2, "disagree": 0, "too_close_to_tell": 1}, "mean_difference": -0.0333, "mean_absolute_difference_as_percent_of_the_mean_size": 10.0, "mean_absolute_difference_in_changes_between_members_as_percent_of_their_mean_size": 1.1}}}, {"quantity": "shift from the substrate's own line, of a surface atom that the species has changed, in eV", "methods_and_checks": ["Plane-wave PAW DFT in VASP 6.6.1, as the difference of total energies with and without a core hole, corrected on a surface for the hole's periodic images. Each functional takes the same structure, which r²SCAN+rVV10 in our DFT code relaxed, mostly from a learned potential's proposal. Each element's binding energies are tied to one measured line, so the functionals' agreement on their size shows little, and it's their changes between members that test them. The runs have a frozen core, and on our test molecules r²SCAN's 2p shifts of Al, Si, P and S were on average 6 to 7% larger than all-electron PySCF's, by up to 0.6 eV, and some metals' were off by as large a share or more. A small shift whose initial- and final-state parts nearly cancel can be off by a larger one. A member with unlike atoms of an element gives the sort that its note names. Unless the quantity names an element, that atom can be of another element from one member to the next, as the one that binds comes first. Outside metals each face has its own zero, its vacuum level, so a change of binding energy between faces includes that of their potentials, and spectra wouldn't show it as it stands. Members can differ in their site and coverage, and their own records have the known errors."], "members": [{"member": "Si(100)-(2×1), with one Cl on each dimer atom", "note": "2p3/2 of surface Si bonded to 3 Si, and to N of the species; its sort is unchecked against measurements", "r²SCAN": 0.75, "HSE06": 0.79, "PBEsol": 0.65}, {"member": "Si(100)-(2×1), with one F on each dimer atom", "note": "2p3/2 of surface Si bonded to 3 Si, and to N of the species; its sort is unchecked against measurements", "r²SCAN": 0.56, "HSE06": 0.57, "PBEsol": 0.49}], "agreement": {"margin": 0.1, "all methods": {"on_each_member's_sign": {"agree": 2, "disagree": 0}, "on_each_pair's_order": {"agree": 1, "disagree": 0}}, "HSE06 against r²SCAN": {"on_each_member's_sign": {"agree": 2, "disagree": 0}, "on_each_pair's_order": {"agree": 1, "disagree": 0}, "mean_difference": 0.025, "mean_absolute_difference_as_percent_of_the_mean_size": 3.8, "mean_absolute_difference_in_changes_between_members_as_percent_of_their_mean_size": 15.8}, "PBEsol against r²SCAN": {"on_each_member's_sign": {"agree": 2, "disagree": 0}, "on_each_pair's_order": {"agree": 1, "disagree": 0}, "mean_difference": -0.085, "mean_absolute_difference_as_percent_of_the_mean_size": 13.0, "mean_absolute_difference_in_changes_between_members_as_percent_of_their_mean_size": 15.8}}}]}